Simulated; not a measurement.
{"formula": "AgScSnSe3", "space_group": "Cmcm", "property": "spin–orbit splittings at the band edges", "method": {"name": "r²SCAN with spin–orbit coupling", "program": "dft", "known_error": "In our tests on 11 semiconductors with no atom heavier than tellurium, r²SCAN's split-off energies were typically 5% under the measured ones (in Carrier and Wei, arXiv:cond-mat/0403409), while its gaps are usually too narrow, and its spin splittings have had only one test against measurement (Sakano et al., arXiv:1205.3005)."}, "notes": ["The bands, and so the gap, were made self-consistent with spin–orbit coupling, with no atom moved.", "The crystal has an inversion, which with time reversal keeps every level twofold, so no band's spins are split.", "Coordinates of k are in the reciprocal axes of the conventional cell.", "The remaining notes are on the crystal's structure and ground state.", "r²SCAN puts Cu's and Ag's filled d levels too high, so such a compound's gap is typically 0.6 to 1.1 eV too narrow, and can close."], "caution": "The crystal's structure or ground state is in some doubt; see the notes after the results.", "values": {"r²SCAN_gap_without_the_coupling_eV": 0.95, "r²SCAN_gap_with_the_coupling_eV": 0.93, "valence_top_at": "Γ", "conduction_bottom_at": "near k = (0.5, 0.5, 0.46)", "valence_spin_splitting_meV": 0, "valence_spin_splitting_coefficient_α_eV_Å": 0, "conduction_spin_splitting_meV": 0, "conduction_spin_splitting_coefficient_α_eV_Å": 0}, "structure": {"cell": {"a": 3.925, "b": 14.35, "c": 10.698}, "sites": [["Ag", "4c", 0, 0.3345, 0.25], ["Sc", "4a", 0, 0, 0], ["Sn", "4c", 0, 0.6765, 0.25], ["Se", "4c", 0, 0.0422, 0.25], ["Se", "8f", 0, 0.371, 0.0195]], "relaxed_in": "r²SCAN", "starting_structure": "a calculated one from the Open Quantum Materials Database"}, "ground_state": {"method": "r²SCAN", "program": "dft", "energy_above_hull_meV_per_atom": 50, "magnetic_order": "none"}, "notes_on_the_results": {"notes": ["Without the coupling, neither edge is a threefold level that lies clear of the other bands, so no split-off energy is given.", "The remaining notes are on the crystal's structure and ground state.", "The crystal's relaxation moved far from the starting structure."]}, "run_times": {"this_property": ["r²SCAN+SOC single point with band energies (12 atoms, 81 k-points, with a search for the band edges over many further k-points): 20 s on 16 vCPUs (Intel Xeon)."]}}